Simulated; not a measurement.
{"formula": "Sr2CeO4", "space_group": "Pbam", "property": "quasiparticle band gap", "method": {"name": "G₀W₀ from r²SCAN with the DFT code's correction for the incomplete basis, without phonons or spin–orbit coupling, but for the values that name the coupling", "program": "The DFT code, with the basis correction from", "known_error": "In our tests on 2 compounds of Ce, G₀W₀ from r²SCAN with the basis correction and the self-energy's diagonal alone was 0.5 eV (382%) wider than the one measured band gap, of 0.13 eV. It lay 0.07 eV below one measured optical gap (2%), which an exciton can lower. Spin–orbit coupling was included in those tests."}, "notes": ["For the gap with spin–orbit coupling, each band edge is moved as the coupling moves it in r²SCAN.", "Excitons absorb light below this gap: by some tens of meV in a covalent semiconductor, by up to several tenths of an eV in an oxide, and by 1 to 4 eV where molecular ions or separate groups, such as NO₂⁻ or VO₄³⁻, hold them.", "Coordinates of k are in the reciprocal axes of the conventional cell."], "values": {"band_gap_eV": 4.45, "gap_type": "indirect", "valence_top_at": "zone-boundary point k = (0, 0, 0.5)", "conduction_bottom_at": "zone-boundary point k = (0.5, 0.5, 0)", "least_direct_gap_eV": 4.54, "least_direct_gap_at": "zone-boundary point k = (0, 0, 0.5)", "numerical_error_eV": 0.25, "quasiparticle_weight_at_valence_top": 0.73, "quasiparticle_weight_at_conduction_bottom": 0.6, "gap_between_the_same_states_in_r²SCAN_eV": 2.54, "gap_between_the_same_states_with_bare_exchange_eV": 20.2, "band_gap_with_spin_orbit_eV": 4.35, "gap_type_with_spin_orbit": "indirect, but nearly direct", "least_direct_gap_with_spin_orbit_eV": 4.37}, "structure": {"cell": {"a": 6.118, "b": 10.336, "c": 3.617}, "sites": [["Sr", "4g", 0.0637, 0.3207, 0], ["Ce", "2b", 0, 0, 0.5], ["O", "4g", 0.2267, 0.0431, 0], ["O", "4h", 0.1434, 0.8058, 0.5]], "relaxed_in": "r²SCAN", "starting_structure": "a calculated one from the Materials Project"}, "ground_state": {"method": "r²SCAN", "program": "dft", "energy_above_hull_meV_per_atom": 0, "band_gap_eV": 2.54, "magnetic_order": "none"}, "notes_on_the_results": {"notes": ["On 32 k-points, with the screening and the empty bands cut off at 100 eV, G₀W₀'s gap is an unconverged 4.97 eV between the final edge states. Extrapolating the mesh, from 16 and 32 points, changes that by −0.01 eV. The DFT code's own correction for the incomplete basis, taken from two further runs on that finer mesh, one without it and one with it and with the program's own choice of bands and screening cutoff, changes it by −0.51 eV. The numerical error is about ±0.25 eV, mostly from the basis. The basis's share of that error isn't measured for this crystal, but is taken as 40% of the correction, and at least 0.25 eV.", "The compact f levels of Ce converge very slowly with the basis in GW, so where they form a band edge, the gap rests on the DFT code's correction for that basis, and may be off by a few tenths of an eV.", "An empty f level of Ce may form the conduction bottom.", "A quasiparticle's weight is near the value under which the one-step correction is unreliable.", "As is usual, this G₀W₀ takes only the self-energy's diagonal, and linearises the quasiparticle equation. The weights Z are from the runs without the basis correction.", "The DFT code gives the quasiparticle levels and their correction for the basis, and our own scripts extrapolate them in k-points and interpolate them onto a denser mesh of k-points."]}, "run_times": {"this_property": ["G₀W₀@r²SCAN quasiparticle energies with their ground state (14 atoms, 16 k-points, 575 bands, 100 eV screening cutoff): 2.1 min on 4 vCPUs (Intel Xeon).", "G₀W₀@r²SCAN quasiparticle energies with their ground state (14 atoms, 32 k-points, 575 bands, 100 eV screening cutoff): 49 s on 16 vCPUs (AMD EPYC).", "r²SCAN single point with band energies (14 atoms, 48 k-points, bands at 8 k-points): 9 s on 4 vCPUs (Intel Xeon).", "G₀W₀@r²SCAN quasiparticle energies without the basis correction, with their ground state (14 atoms, 32 k-points, 575 bands, 100 eV screening cutoff): 3.1 min on 4 vCPUs (Intel Xeon).", "G₀W₀@r²SCAN quasiparticle energies with the basis correction, with their ground state (14 atoms, 32 k-points, 401 bands, 101 eV screening cutoff): 1.7 min on 4 vCPUs (Intel Xeon).", "r²SCAN+SOC single point with band energies (14 atoms, 48 k-points, with a search for the band edges over many further k-points): 27 s on 16 vCPUs (Intel Xeon).", "Together these used 48 vCPU-minutes."]}}